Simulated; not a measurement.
{"formula": "SrPtAuSn2", "space_group": "P4/nmm", "property": "surface energy and work function", "of": {"face": "(1 0 1)", "termination": "half a plane of Sr, with AuSn at 1.08 Å beneath it as cut"}, "method": {"name": "r²SCAN on a slab", "program": "dft", "known_error": "In our r²SCAN tests, work functions were 0.2 eV too low on average and up to 0.7 (37 faces of 16 crystals), and five elements' mean surface energies within 21% of measurement; compounds' are untested."}, "notes": ["The surface stress is rough: in our test on one face of a metal, it went from 0.8 to 1.9 N/m with the mesh and the thickness.", "The cut leaves half of one plane on each side, and a face that ends in a whole plane can have very different values.", "The cut breaks 14.4 Sr–Sn (3.54 to 3.61 Å), 7.2 Sr–Au (3.55 Å), 7.2 Sr–Pt (3.64 Å), 3.6 Au–Au (3.34 Å), 3.6 Au–Sn (2.78 Å) and 3.6 Pt–Sn (2.69 Å) bonds per nm², for the two new faces together.", "The slab is bare and stoichiometric. A learned potential (PET-OMat) chose its cut and starting positions, from which r²SCAN relaxed it, with its middle held. A reconstruction may have been missed, and no other thickness was tried.", "The values leave out spin–orbit coupling."], "caution": "Some of these results are doubtful; see the notes after them.", "values": {"surface_energy_J_per_m2": 0.84, "work_function_eV": 2.97, "tensile_surface_stress_averaged_over_directions_N_per_m": 0.7, "outer_atoms_move_out_from_slab_middle_A": {"Sr": -0.39}}, "structure": {"origin_choice": 2, "cell": {"a": 4.723, "c": 10.766}, "sites": [["Sr", "2c", 0.25, 0.25, 0.2459], ["Pt", "2c", 0.25, 0.25, 0.6194], ["Au", "2a", 0.75, 0.25, 0], ["Sn", "2b", 0.75, 0.25, 0.5], ["Sn", "2c", 0.25, 0.25, 0.8633]], "relaxed_in": "r²SCAN", "starting_structure": "a guess, made by putting other elements into another crystal's structure, and relaxing or resizing it with learned potentials", "slab": {"atoms": 60, "thickness_A": 13.0, "surface_cell": {"a": 9.45, "b": 11.76, "gamma": 90.0}}}, "ground_state": {"method": "r²SCAN", "program": "dft", "energy_above_hull_meV_per_atom": 0, "magnetic_order": "none"}, "notes_on_the_results": {"notes": ["Another cut of this face gives 0.85 J/m², as the mean of its two sides.", "Another cut of this face, which the learned potential puts about as low or lower, wasn't calculated to the end or failed a check."]}, "run_times": {"this_property": ["The learned potential PET-OMat, first guess at the structure, which DFT may not use (10 atoms): 10 s on 4 vCPUs (AMD EPYC).", "The learned potential PET-OMat, screening and relaxations of candidate slabs, 4 runs (at most 112 atoms): from 28 s (1 face) to 4.9 min (13 faces) on 16 vCPUs, summing to 7.5 min.", "r²SCAN relaxation in a fixed cell, 6 runs (cell with vacuum): from 14 s (10 atoms, 64 k-points, 5 steps) to 2.5 min (30 atoms, 32 k-points, 9 steps) on 16 vCPUs, summing to 8.4 min.", "r²SCAN single point, 10 runs: from 23 s (10 atoms, 1,008 k-points) to 4.0 min (60 atoms, 30 k-points, cell with vacuum) on 16 vCPUs, summing to 11 min.", "r²SCAN single point (10 atoms, 144 k-points, cell with vacuum): 82 s on 4 vCPUs (Intel Xeon).", "Together these used 7.3 vCPU-hours.", "These runs were for 6 cuts of its faces together."]}}